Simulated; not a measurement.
{"material": "amorphous Ge₃₇Sb₃₃Se₃₀", "family": "selector and phase-change alloys", "design": {"base": "Ge", "second": "Se", "second_percent": 30, "third": "Sb", "third_percent": 33, "fourth": null, "fourth_percent": 0}, "nominal_atomic_percent": {"Ge": 37.0, "Sb": 33.0, "Se": 30.0}, "method": "A learned potential (a NEP) cooled 6 melts of about 100 atoms (starting temperature 1200 K) at 0.7 K/ps, under 0.3 GPa, and another, PET-MAD, annealed them. r²SCAN+rVV10 then relaxed each glass's atoms and volume at 0 K. The melts were cooled under a load, which was chosen to bring six trial glasses near their measured densities. So fast a quench leaves more disorder than a real glass has, and the composition may really crystallise or unmix. The cells were relaxed in r²SCAN+rVV10 at one k-point, without spin, first by VASP and then more tightly by our DFT code, which moved a cell's atoms by up to 0.12 Å. The density, the neighbours, the spectrum and HSE06's levels are our DFT code's, of the cells as it left them. The moduli, the formation energy and any dielectric constant are VASP's, of the cells as VASP had left them. A cell counts as relaxed if no force is over 0.15 eV/Å. A learned potential proposes how the ions follow a strain or a field, and directions in which it slides are pinned. That can leave one cell's modulus a fifth too high. The moduli are Voigt's averages, an upper bound. Neighbours are counted within 0.4 Å of the sum of their covalent radii but not across four-membered rings, and their means are over the atoms. The mean bond length averages each kind of bond's median. The formation energy is from the elements' crystals and molecules, whose runs had their own cutoff and k-meshes, with no correction. The electrons' responses are plain r²SCAN's. The spectrum is our DFT code's, of independent electrons on a 2×2×2 mesh, with the empty bands raised by HSE06's shift. Tauc's line is fitted where α is 100,000 to 400,000 per cm. The index is at 1550 nm, from that spectrum alone. The index leaves out the defects' absorption, below the Tauc gap or under 0.25 eV in r²SCAN. A nearly gapless cell's index can be a fifth from the others'. In plain r²SCAN the mean gap of the cells is 0.41 eV at Γ, but 0.10 eV on the spectrum's mesh, so a gap at Γ can overstate a cell's band gap.", "check_against_measurements": {"summary": "Against measurements on chalcogenide films and glasses, this method's mean error, and its root-mean-square error in a change, were: density 3% low and 4% (32 cases, and 1 with no value); Young's modulus 14% low and 20% (32 cases); index 7% high and 11% (18 cases); dielectric constant κ 4% high and 24% (8 cases, and 2 with no value); Tauc gap 22% low and 29% (27 cases). Over amorphous materials of all sorts, they were 1% high and 2% for 50 bond lengths, and 1% high and 13% for 53 coordination numbers. Between like materials the Tauc gap did no better than predicting no change. There were too few cases to judge dielectric constant κ. No formation energy or thermal conductivity was compared. The check didn't have our DFT code's relaxation, spectra and levels, so the errors with those are untested.", "properties": {"density": {"bar": "met", "least_change_taken_as_resolved": "10%"}, "Young's modulus": {"bar": "missed, with an error in a change of 20%, against a bar of 13% and 44% for predicting no change", "least_change_taken_as_resolved": "22%"}, "refractive index": {"bar": "missed, with an error in a change of 11%, against a bar of 3.5% and 22% for predicting no change", "least_change_taken_as_resolved": "13%"}, "mean bond length": {"bar": "missed, with an error in a change of 2.7% among films, against a bar of 2% and 22% for predicting no change", "least_change_taken_as_resolved": "4%"}, "mean coordination number": {"bar": "missed, with an error in a change of 13% (15% among films), against a bar of 10% and 69% for predicting no change", "least_change_taken_as_resolved": "17%"}}, "failed": {"Tauc gap, between like materials": "an error in a change of 29%, against a bar of 9% and 24% for predicting no change"}}, "density_g_per_cm3": {"mean": 5.321, "standard_error": 0.064, "cells": 6}, "youngs_modulus_gpa": null, "refractive_index": {"mean": 4.63, "standard_error": 0.104, "cells": 6}, "tauc_gap_ev": {"mean": 0.343, "standard_error": 0.04, "cells": 6}, "mean_coordination": {"mean": 3.173, "standard_error": 0.012, "cells": 6}, "mean_bond_length_angstrom": {"mean": 2.605, "standard_error": 0.006, "cells": 6}, "formation_energy_ev_per_atom": {"mean": 0.0, "standard_error": 0.003, "cells": 6}, "reuss_lower_bound_on_youngs_modulus_gpa": null, "neighbours": {"Ge": {"Ge": {"number": 1.432, "median_distance_angstrom": 2.491}, "Sb": {"number": 1.095, "median_distance_angstrom": 2.696}, "Se": {"number": 1.36, "median_distance_angstrom": 2.424}}, "Sb": {"Ge": {"number": 1.227, "median_distance_angstrom": 2.696}, "Sb": {"number": 1.505, "median_distance_angstrom": 2.912}, "Se": {"number": 0.5, "median_distance_angstrom": 2.654}}, "Se": {"Ge": {"number": 1.678, "median_distance_angstrom": 2.424}, "Sb": {"number": 0.55, "median_distance_angstrom": 2.654}}}, "spectrum": {"note": "Near and below the gap it includes the defect states that so fast a quench leaves. There one cell's transition can dominate, and so coarse a mesh can exaggerate it. Points that those lowest transitions dominate are left out.", "photon_energy_ev": [0.8, 1.3, 1.8, 2.3, 2.8, 3.3], "epsilon_2": [9.851, 11.41, 13.402, 15.139, 15.787, 15.649]}, "each_cells_hse06_gap_between_levels_at_gamma_ev": [0.434, 0.597, 0.471, 0.716, 0.535, 0.669], "hse06_shift_of_the_spectrum_ev": 0.239, "each_cells_refractive_index": [4.787, 4.867, 4.833, 4.369, 4.271, 4.67], "notes_on_the_results": {"why_null": "Values of youngs_modulus_gpa and reuss_lower_bound_on_youngs_modulus_gpa that aren't known to be sound are left out.", "remarks": ["Cell 1 gave no response to a field. As VASP had left it, its gap in r²SCAN is under 0.25 eV, which is too narrow for a finite field.", "Cell 2 gave no response to a field. As VASP had left it, its gap in r²SCAN is under 0.25 eV, which is too narrow for a finite field.", "Cell 3 gave no response to a field. As VASP had left it, its gap in r²SCAN is under 0.25 eV, which is too narrow for a finite field.", "Cell 4 gave no response to a field. The electrons didn't reach self-consistency.", "HSE06's highest filled and lowest empty levels at Γ may be a defect's.", "HSE06's shift is how much further apart it puts the six levels on each side of the gap, on average, than r²SCAN does.", "Tauc's line is fitted to the cells' mean r²SCAN spectrum of independent electrons, raised by HSE06's shift, where α is 100,000 to 400,000 cm⁻¹.", "The cells that have a spectrum have a mean density of 5.321 g/cm³.", "These cells' mean spectrum absorbs at the index's wavelength (α is about 90,000 cm⁻¹), so that figure is the real part."]}, "run_times": ["melt and quench on a learned NEP in LAMMPS, and an anneal on PET-MAD-S 1.6, 6 runs (97 to 103 atoms): 956 to 1,255 s each on 4 vCPUs (AMD EPYC).", "r²SCAN+rVV10 relaxation in our DFT code, 6 runs (97 to 103 atoms): 68 to 163 s each on 8 vCPUs (AMD EPYC, Intel Xeon).", "r²SCAN optical spectrum and HSE06 levels in our DFT code, 6 runs (97 to 103 atoms): 119 to 156 s each on 16 vCPUs (AMD EPYC, Intel Xeon)."]}